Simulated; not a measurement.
{"series": "elimination from an adsorbed fragment, as the reaction changes (crystal: AlN; face: (0001); cover of the other sites: H; site: two neighbouring top atoms)", "what_changes": "the reaction", "about": "These values are gathered from the members' own records, and the series may have further members that aren't given here. A pair of members is compared in the methods that have both. The methods disagree on it if two put it in opposite orders, each by more than any stated margin, and it's otherwise too close to tell if one is within that margin. Signs are counted likewise. A percentage is null where the mean size is within the margin. Agreement between methods doesn't show that they're right.", "quantities": [{"quantity": "the barrier from the lowest earlier minimum on the surface to the saddle, in eV", "methods_and_checks": ["Plane-wave PAW DFT on slabs in the DFT code, with no zero-point terms. A learned potential proposed the structures, r²SCAN+rVV10 converged them, and any other method is a single point on those. This sort of step hasn't been checked against measurements. Where 17 of our saddles' energies from the gas were set against experiments, mostly for small molecules on silicon and metals, r²SCAN+rVV10 was off by 0.38 eV on average (70% of their mean size), and too low in 16. On the same structures the error was 0.30 eV (55%) in rev-vdW-DF2, 0.28 eV (51%) in RPBE. RPBE has no dispersion term, so can put a state that dispersion binds, as it does a large adsorbed molecule, far too high. The methods' agreement is therefore also counted without it."], "members": [{"member": "NH₂* + H* → NH* + H₂(g), at two neighbouring top atoms (Al–NH₂ and Al–H), with one top atom in four uncovered", "note": "Its own record lists a doubt.", "r²SCAN+rVV10": 1.38, "HSE06-D3(BJ)": 1.48, "rev-vdW-DF2": 1.35, "RPBE": 1.35, "ωB97M-V": 1.59}, {"member": "OH* + H* → O* + H₂(g), at two neighbouring top atoms (Al–OH and Al–H), with one top atom in four uncovered", "note": "Its own record lists a doubt.", "r²SCAN+rVV10": 0.73, "HSE06-D3(BJ)": 0.83, "rev-vdW-DF2": 0.7, "RPBE": 0.72, "ωB97M-V": 0.93}], "agreement": {"margin": 0.03, "all methods but RPBE": {"on_each_member's_sign": {"agree": 2, "disagree": 0}, "on_each_pair's_order": {"agree": 1, "disagree": 0}}, "all methods": {"on_each_member's_sign": {"agree": 2, "disagree": 0}, "on_each_pair's_order": {"agree": 1, "disagree": 0}}, "HSE06-D3(BJ) against r²SCAN+rVV10": {"on_each_member's_sign": {"agree": 2, "disagree": 0}, "on_each_pair's_order": {"agree": 1, "disagree": 0}, "mean_difference": 0.1, "mean_absolute_difference_as_percent_of_the_mean_size": 9.5, "mean_absolute_difference_in_changes_between_members_as_percent_of_their_mean_size": 0.0}, "rev-vdW-DF2 against r²SCAN+rVV10": {"on_each_member's_sign": {"agree": 2, "disagree": 0}, "on_each_pair's_order": {"agree": 1, "disagree": 0}, "mean_difference": -0.03, "mean_absolute_difference_as_percent_of_the_mean_size": 2.8, "mean_absolute_difference_in_changes_between_members_as_percent_of_their_mean_size": 0.0}, "ωB97M-V against r²SCAN+rVV10": {"on_each_member's_sign": {"agree": 2, "disagree": 0}, "on_each_pair's_order": {"agree": 1, "disagree": 0}, "mean_difference": 0.205, "mean_absolute_difference_as_percent_of_the_mean_size": 19.4, "mean_absolute_difference_in_changes_between_members_as_percent_of_their_mean_size": 1.5}, "RPBE against r²SCAN+rVV10": {"on_each_member's_sign": {"agree": 2, "disagree": 0}, "on_each_pair's_order": {"agree": 1, "disagree": 0}, "mean_difference": -0.02, "mean_absolute_difference_as_percent_of_the_mean_size": 1.9, "mean_absolute_difference_in_changes_between_members_as_percent_of_their_mean_size": 3.1}}}, {"quantity": "the largest rise on the whole way from the reactants to the products, any desorption included, in eV", "methods_and_checks": ["Plane-wave PAW DFT on slabs in the DFT code, with no zero-point terms. A learned potential proposed the structures, r²SCAN+rVV10 converged them, and any other method is a single point on those. This sort of step hasn't been checked against measurements. Where 17 of our saddles' energies from the gas were set against experiments, mostly for small molecules on silicon and metals, r²SCAN+rVV10 was off by 0.38 eV on average (70% of their mean size), and too low in 16. On the same structures the error was 0.30 eV (55%) in rev-vdW-DF2, 0.28 eV (51%) in RPBE. RPBE has no dispersion term, so can put a state that dispersion binds, as it does a large adsorbed molecule, far too high. The methods' agreement is therefore also counted without it."], "members": [{"member": "NH₂* + H* → NH* + H₂(g), at two neighbouring top atoms (Al–NH₂ and Al–H), with one top atom in four uncovered", "note": "Its own record lists a doubt.", "r²SCAN+rVV10": 1.38, "HSE06-D3(BJ)": 1.48, "rev-vdW-DF2": 1.35, "RPBE": 1.35, "ωB97M-V": 1.59}, {"member": "OH* + H* → O* + H₂(g), at two neighbouring top atoms (Al–OH and Al–H), with one top atom in four uncovered", "note": "Its own record lists a doubt.", "r²SCAN+rVV10": 0.73, "HSE06-D3(BJ)": 0.83, "rev-vdW-DF2": 0.7, "RPBE": 0.72, "ωB97M-V": 0.93}], "agreement": {"margin": 0.03, "all methods but RPBE": {"on_each_member's_sign": {"agree": 2, "disagree": 0}, "on_each_pair's_order": {"agree": 1, "disagree": 0}}, "all methods": {"on_each_member's_sign": {"agree": 2, "disagree": 0}, "on_each_pair's_order": {"agree": 1, "disagree": 0}}, "HSE06-D3(BJ) against r²SCAN+rVV10": {"on_each_member's_sign": {"agree": 2, "disagree": 0}, "on_each_pair's_order": {"agree": 1, "disagree": 0}, "mean_difference": 0.1, "mean_absolute_difference_as_percent_of_the_mean_size": 9.5, "mean_absolute_difference_in_changes_between_members_as_percent_of_their_mean_size": 0.0}, "rev-vdW-DF2 against r²SCAN+rVV10": {"on_each_member's_sign": {"agree": 2, "disagree": 0}, "on_each_pair's_order": {"agree": 1, "disagree": 0}, "mean_difference": -0.03, "mean_absolute_difference_as_percent_of_the_mean_size": 2.8, "mean_absolute_difference_in_changes_between_members_as_percent_of_their_mean_size": 0.0}, "ωB97M-V against r²SCAN+rVV10": {"on_each_member's_sign": {"agree": 2, "disagree": 0}, "on_each_pair's_order": {"agree": 1, "disagree": 0}, "mean_difference": 0.205, "mean_absolute_difference_as_percent_of_the_mean_size": 19.4, "mean_absolute_difference_in_changes_between_members_as_percent_of_their_mean_size": 1.5}, "RPBE against r²SCAN+rVV10": {"on_each_member's_sign": {"agree": 2, "disagree": 0}, "on_each_pair's_order": {"agree": 1, "disagree": 0}, "mean_difference": -0.02, "mean_absolute_difference_as_percent_of_the_mean_size": 1.9, "mean_absolute_difference_in_changes_between_members_as_percent_of_their_mean_size": 3.1}}}, {"quantity": "the reaction energy, in eV", "methods_and_checks": ["Plane-wave PAW DFT on slabs in the DFT code, with no zero-point terms. A learned potential proposed the structures, r²SCAN+rVV10 converged them, and any other method is a single point on those. This sort of step hasn't been checked against measurements. Where 17 of our saddles' energies from the gas were set against experiments, mostly for small molecules on silicon and metals, r²SCAN+rVV10 was off by 0.38 eV on average (70% of their mean size), and too low in 16. On the same structures the error was 0.30 eV (55%) in rev-vdW-DF2, 0.28 eV (51%) in RPBE. RPBE has no dispersion term, so can put a state that dispersion binds, as it does a large adsorbed molecule, far too high. The methods' agreement is therefore also counted without it."], "members": [{"member": "NH₂* + H* → NH* + H₂(g), at two neighbouring top atoms (Al–NH₂ and Al–H), with one top atom in four uncovered", "note": "Its own record lists a doubt.", "r²SCAN+rVV10": 0.93, "HSE06-D3(BJ)": 1.05, "rev-vdW-DF2": 0.82, "RPBE": 0.62, "ωB97M-V": 1.01}, {"member": "OH* + H* → O* + H₂(g), at two neighbouring top atoms (Al–OH and Al–H), with one top atom in four uncovered", "note": "Its own record lists a doubt.", "r²SCAN+rVV10": 0.51, "HSE06-D3(BJ)": 0.64, "rev-vdW-DF2": 0.41, "RPBE": 0.22, "ωB97M-V": 0.6}], "agreement": {"margin": 0.03, "all methods but RPBE": {"on_each_member's_sign": {"agree": 2, "disagree": 0}, "on_each_pair's_order": {"agree": 1, "disagree": 0}}, "all methods": {"on_each_member's_sign": {"agree": 2, "disagree": 0}, "on_each_pair's_order": {"agree": 1, "disagree": 0}}, "HSE06-D3(BJ) against r²SCAN+rVV10": {"on_each_member's_sign": {"agree": 2, "disagree": 0}, "on_each_pair's_order": {"agree": 1, "disagree": 0}, "mean_difference": 0.125, "mean_absolute_difference_as_percent_of_the_mean_size": 17.4, "mean_absolute_difference_in_changes_between_members_as_percent_of_their_mean_size": 2.4}, "rev-vdW-DF2 against r²SCAN+rVV10": {"on_each_member's_sign": {"agree": 2, "disagree": 0}, "on_each_pair's_order": {"agree": 1, "disagree": 0}, "mean_difference": -0.105, "mean_absolute_difference_as_percent_of_the_mean_size": 14.6, "mean_absolute_difference_in_changes_between_members_as_percent_of_their_mean_size": 2.4}, "ωB97M-V against r²SCAN+rVV10": {"on_each_member's_sign": {"agree": 2, "disagree": 0}, "on_each_pair's_order": {"agree": 1, "disagree": 0}, "mean_difference": 0.085, "mean_absolute_difference_as_percent_of_the_mean_size": 11.8, "mean_absolute_difference_in_changes_between_members_as_percent_of_their_mean_size": 2.4}, "RPBE against r²SCAN+rVV10": {"on_each_member's_sign": {"agree": 2, "disagree": 0}, "on_each_pair's_order": {"agree": 1, "disagree": 0}, "mean_difference": -0.3, "mean_absolute_difference_as_percent_of_the_mean_size": 41.7, "mean_absolute_difference_in_changes_between_members_as_percent_of_their_mean_size": 4.8}}}]}